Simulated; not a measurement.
{"formula": "Cu6Zn3Sn3Se4S8", "space_group": "Cm", "property": "surface energy and band edges", "of": {"face": "(2 0 -1)", "terminations": ["Zn3Sn3S6, with Cu6Se4S2 at 1.95 Å beneath it as cut", "Cu6Se4S2, with Zn3Sn3S6 at 1.95 Å beneath it as cut"]}, "method": {"name": "r²SCAN on a slab, with HSE06 for the band edges that are marked so", "program": "dft", "known_error": "In our tests on ten faces, ionisation energies were on average 0.4 eV off in HSE06 and 0.8 in r²SCAN, and up to 1.1 and 1.7 too low (MgO), and seven faces' affinities 0.3 and 0.4 eV off on average, and up to 0.9 and 1.2; the surface energy is untested."}, "notes": ["The band edges given are the crystal's own.", "The surface stress is rough: in our test on one face of a metal, it went from 0.8 to 1.9 N/m with the mesh and the thickness.", "The cut breaks 4.7 Cu–S (2.28 to 2.29 Å), 2.3 Zn–Se (2.46 Å), 1.6 Sn–S (2.45 Å) and 0.8 Sn–Se (2.55 Å) bonds per nm², for the two new faces together.", "The slab's two sides differ, so its energy and stress are their means, and any pair of numbers is in the order of the terminations.", "The slab is bare and stoichiometric. A learned potential (PET-OMat) chose its cut and starting positions, from which r²SCAN relaxed it, with its middle held. A reconstruction may have been missed.", "The values leave out spin–orbit coupling.", "The remaining notes are on the crystal's structure and ground state.", "r²SCAN puts Cu's and Ag's filled d levels too high, so such a compound's gap is typically 0.6 to 1.1 eV too narrow, and can close."], "caution": "Some of these results are doubtful; see the notes after them.", "values": {"mean_surface_energy_J_per_m2": 0.49, "ionisation_energy_eV": [5.23, 5.55], "electron_affinity_eV": [5.04, 5.36], "ionisation_energy_hse06_eV": [5.49, 6.12], "electron_affinity_hse06_eV": [4.56, 5.19], "work_function_eV": [5.32, 5.64], "mean_tensile_surface_stress_averaged_over_directions_N_per_m": 0.8, "outer_atoms_move_out_from_slab_middle_A": [{"Sn": 0.35, "S": 0.0, "Zn": -0.39}, {"Se": {"least": 0.0, "greatest": 0.41}, "S": 0.24, "Cu": -0.57}]}, "structure": {"cell": {"a": 7.799, "b": 7.742, "c": 17.033, "beta": 103.3}, "sites": [["Cu", "4b", 0, 0.2345, 0], ["Cu", "4b", 0.1628, 0.2498, 0.3289], ["Cu", "4b", 0.3354, 0.2361, 0.6698], ["Zn", "2a", 0.1785, 0, 0.8422], ["Zn", "2a", 0.507, 0, 0.5133], ["Zn", "2a", 0.8412, 0, 0.1723], ["Sn", "2a", 0.0023, 0, 0.5086], ["Sn", "2a", 0.3323, 0, 0.1702], ["Sn", "2a", 0.6662, 0, 0.8401], ["Se", "2a", 0.2189, 0, 0.4168], ["Se", "2a", 0.5495, 0, 0.0791], ["Se", "2a", 0.695, 0, 0.4161], ["Se", "2a", 0.8852, 0, 0.7499], ["S", "2a", 0.0335, 0, 0.084], ["S", "2a", 0.3686, 0, 0.7529], ["S", "4b", 0.0493, 0.2551, 0.5973], ["S", "4b", 0.2141, 0.2437, 0.9275], ["S", "4b", 0.3772, 0.2565, 0.2578]], "relaxed_in": "r²SCAN", "starting_structure": "a calculated one from the Materials Project", "slab": {"atoms": 120, "thickness_A": 19.5, "surface_cell": {"a": 7.74, "b": 17.02, "gamma": 103.1}}}, "ground_state": {"method": "r²SCAN", "program": "dft", "energy_above_hull_meV_per_atom": 18, "magnetic_order": "none"}, "notes_on_the_results": {"notes": ["The slab has no gap, because its faces have states of their own or charge passes between them. Moments or a larger reconstruction could open a gap and lower the energy.", "HSE06 was run on a mesh that is coarse for a slab with no gap, so its band edges are less sure.", "Another cut of this face gives 0.47 J/m², as the mean of its two sides.", "The remaining notes are on the crystal's structure and ground state.", "The ground state's band edges weren't searched for again with spin–orbit coupling, so its gap with that may be too wide."]}, "run_times": {"this_property": ["The learned potential PET-OMat, first guess at the structure, which DFT may not use (24 atoms): 11 s on 4 vCPUs (AMD EPYC).", "The learned potential PET-OMat, screening and relaxations of candidate slabs, 7 runs: from 64 s (at most 128 atoms, 1 face) to 5.0 min (at most 128 atoms, 15 faces) on 16 vCPUs (AMD EPYC), summing to 15 min.", "r²SCAN single point, 42 runs: from 31 s (24 atoms, 72 k-points) to 12 min (120 atoms, 28 k-points, cell with vacuum) on 16 vCPUs (AMD EPYC), summing to 3.0 h.", "r²SCAN relaxation in a fixed cell, 12 runs (cell with vacuum): from 95 s (72 atoms, 6 k-points, 5 steps) to 18 min (120 atoms, 15 k-points, 6 steps) on 16 vCPUs, summing to 72 min.", "HSE06 single point with band energies (24 atoms, 48 k-points, bands at 1 k-point): 65 s on 32 vCPUs (AMD EPYC).", "HSE06 single point (24 atoms, 48 k-points): 5.1 min on 32 vCPUs (AMD EPYC).", "HSE06 single point with band energies (24 atoms, 48 k-points, bands at 5 k-points): 2.1 min on 32 vCPUs (AMD EPYC).", "r²SCAN single point with band energies (24 atoms, 48 k-points, bands at 1 k-point): 22 s on 16 vCPUs (AMD EPYC).", "HSE06 single point, 4 runs (72 atoms, cell with vacuum): from 15 min (6 k-points) to 18 min (9 k-points) on 16 vCPUs (AMD EPYC), summing to 65 min.", "Together these used 93 vCPU-hours.", "These runs were for 9 cuts of its faces together."]}}